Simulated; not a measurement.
{"formula": "Pb4Ga4GeS12", "space_group": "P-42_1c", "property": "relaxed structure and ground state", "method": {"name": "revPBE", "program": "dft", "in_general": "The crystal is relaxed with density functional theory in a plane-wave PAW code, using revPBE, a GGA functional, with spin. DFT starts from a learned potential's guess (PET-MAD or PET-OMat) where that lies near the starting structure, and from the starting structure too where the guess goes far. A few collinear magnetic orders are tried wherever a moment survives, and the relaxation keeps the starting symmetry unless such an order lowers it. All this is at 0 K, for perfectly ordered crystals, without zero-point energy, spin–orbit coupling, a Hubbard U or long-range dispersion forces.", "caveats": ["Spin–orbit coupling, which is left out, may narrow this gap. In our tests on 186 insulators with lead, pooled over methods from PBE and r²SCAN to hybrids and G₀W₀, it took 0.3 eV off the gap in the median, and up to 1.4."]}, "structure": {"cell": {"a": 13.162, "c": 6.494}, "sites": [["Pb", "8e", 0.0018, 0.3177, 0.384], ["Ga", "8e", 0.1474, 0.7628, 0.9583], ["Ge", "2a", 0, 0, 0], ["S", "8e", 0.0218, 0.6397, 0.9657], ["S", "8e", 0.0919, 0.099, 0.216], ["S", "8e", 0.1887, 0.7896, 0.3045]], "relaxed_in": "revPBE", "starting_structure": "a measured one from the Crystallography Open Database", "before_relaxation": {"space_group": "P-42_1c", "cell": {"a": 12.673, "c": 6.128}, "sites": [["Pb", "8e", 0.0106, 0.3139, 0.4118], ["Ga", "8e", 0.1482, 0.7645, 0.9509], ["Ge", "2a", 0, 0, 0], ["S", "8e", 0.0176, 0.6401, 0.9641], ["S", "8e", 0.0933, 0.0957, 0.2388], ["S", "8e", 0.1912, 0.797, 0.3044]]}}, "values": {"volume_Å3_per_atom": 26.78, "density_g_per_cm3": 4.62, "formation_energy_eV_per_atom": -0.566, "band_gap_eV": 2.52, "least_direct_gap_eV": 2.62, "magnetic_order": "none"}, "measured": ["Measured at an unlisted temperature: a = 12.673 Å and c = 6.128 Å (Chen et al., Inorganic Chemistry, 2013; COD 4335589). The relaxed volume is 14.3% larger. In the measured cell, the relaxed fractional coordinates put every atom within 0.21 Å of its measured place."], "notes_on_the_results": {"notes": ["Relaxed Pb₄Ga₄GeS₁₂: space group P-42_1c, 42 atoms in the primitive cell, 26.78 Å³ per atom, 4.62 g/cm³", "Neighbours: Pb has 5 S (3 at 2.79 to 2.92 and 2 at 3.28 to 3.30 Å) [2 more S at 3.81 to 3.83 Å]. Ga has 4 S at 2.31 to 2.34 Å [GaS₄ tetrahedron, angles 105 to 114°]. Ge has 4 S at 2.26 Å [GeS₄ tetrahedron, angles 103 to 113°]. S1 has 1 Ga at 2.32 Å and 3 Pb (1 at 2.79, 1 at 2.87 and 1 at 3.28 Å). S2 has 1 Ge at 2.26 Å, 1 Ga at 2.31 Å (Ge–S–Ga 107°) and 1 Pb at 3.30 Å. S3 has 2 Ga at 2.33 and 2.34 Å (113° apart) and 1 Pb at 2.92 Å. The shortest Pb–Ga distance is 3.55 Å, Ga–Ge 3.69 Å and Ga–Ga 3.89 Å.", "Formation energy: −0.566 eV per atom, from fcc Pb (space group Fm-3m), α-Ga (space group Cmce), Ge (space group Fd-3m) and orthorhombic S₈ (space group Fddd).", "Magnetism: no moments survive from a start with parallel spins.", "Band gap (revPBE): 2.52 eV, indirect, from M to A. The least direct gap is 2.62 eV, at Γ. Spin–orbit coupling, which is left out, may narrow this gap. In our tests on 186 insulators with lead, pooled over methods from PBE and r²SCAN to hybrids and G₀W₀, it took 0.3 eV off the gap in the median, and up to 1.4."]}, "run_times": {"this_calculation": ["The learned potential PET-MAD, first guess at the structure, which DFT may not use (42 atoms): 26 s on 4 vCPUs (AMD EPYC).", "revPBE single point, 2 runs (42 atoms): 35 s (32 k-points) and 53 s (12 k-points, spin-polarised) on 4 vCPUs (AMD EPYC).", "revPBE relaxation (42 atoms, 12 k-points, 8 steps): 30 s on 16 vCPUs (AMD EPYC).", "revPBE single point with band energies, 3 runs (42 atoms, 8 k-points): from 14 s (bands at 9 k-points) to 60 s (bands at 33 k-points) on 16 vCPUs (AMD EPYC), summing to 1.9 min.", "Together these used 46 vCPU-minutes."]}}